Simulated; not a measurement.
{"formula": "SrCaSe2", "space_group": "P4/nmm", "property": "point defect", "of": {"defect": "La on Sr's site"}, "method": {"name": "r²SCAN+rVV10 supercell at one k-point, searched from several starting structures in PBEsol, corrected for its size, and set against HSE06's band edges", "program": "VASP 6.6.1, with our DFT code for the band edges and the permittivity, and pydefect 0.10.1 for the correction"}, "notes": ["Charges from +1 to −3 were calculated, in a supercell of 48 atoms whose images lie 9.6 Å apart. There, at one mean-value k-point, away from Γ, VASP relaxed 18 defect structures with PBEsol, and then, with r²SCAN+rVV10, the best at each charge that the defect held. A relaxation stops, often at its first step in the second functional, once it is predicted to gain under 4 meV more in the first or 8 meV in the second, and that gain is counted. One that runs out of steps may have up to 50 meV left. The size correction (after Kumagai and Oba) uses a static permittivity of 10.7 to 11.3 by axis.", "The remaining notes are on the crystal's structure and ground state.", "The gap in r²SCAN+rVV10 is typically 20 to 30% too narrow, by our tests."], "caution": "Some of these results are doubtful; see the notes after them.", "structure": {"origin_choice": 2, "cell": {"a": 4.31, "c": 12.135}, "sites": [["Sr", "2c", 0.25, 0.25, 0.1284], ["Ca", "2c", 0.25, 0.25, 0.6216], ["Se", "2c", 0.25, 0.25, 0.3809], ["Se", "2c", 0.25, 0.25, 0.8688]], "relaxed_in": "r²SCAN+rVV10", "starting_structure": "a calculated one from the Open Quantum Materials Database"}, "values": {"host_band_gap_eV": 2.99, "stable_charges": [1, 0], "further_charges_may_be_stable": true, "transition_levels": [{"charges": "+1/0", "above_valence_band_eV": null, "below_conduction_band_eV": null}], "formation_energy_with_fermi_level_at_valence_band_top_eV": {"+1": -2.31, "0": null}, "formation_energy_with_fermi_level_in_mid_gap_eV": -0.81, "growth_for_these_energies": {"favours_the_defect": "most", "chemical_potentials_from_elements_at_0_K_eV": {"La": 0.0, "Sr": -0.23}, "in_equilibrium_with": ["the phases into which the crystal would decompose, in its place", "solid SrSe from the Materials Project", "solid LaSe from the Materials Project"]}, "unpaired_electrons": {"+1": 0, "0": 1}}, "ground_state": {"method": "r²SCAN+rVV10", "program": "our DFT code", "energy_above_hull_meV_per_atom": 20, "magnetic_order": "none"}, "notes_on_the_results": {"notes": ["Aligned by the mean electrostatic potential, HSE06's valence-band top lies 0.30 eV below r²SCAN+rVV10's, and its conduction-band bottom 0.19 eV above r²SCAN+rVV10's, whose gap is 2.50 eV with the supercell's settings. Unless it is said below, a deep level stays put while those edges move, so its depth changes by that edge's shift.", "It isn't known whether the defect can turn negative.", "At a charge of +1, it has 6 Se at 2.98 to 3.05 Å, where Sr had 6 Se at 3.05 to 3.15 Å. At a charge of 0 the defect has the localised electron. 43% of its orbital is on one La, with 13% in all on two Sr, up to 4.3 Å away. The La's 6 bonds to Se, of 2.98 to 3.05 Å, lengthen by 0.04 Å.", "These energies put the crystal 20 meV per atom above its competing phases of other formulas, which is within the functional's error, so it is taken as level with them, which narrows the chemical potentials' range or fixes them.", "The following capture's numbers are only for information, and aren't settled, since the energy of one of its two charges isn't. At a charge of 0 the defect can capture a hole from the valence-band top, which frees 2.65 eV. The atoms then move, by 1.2 amu^½ Å in mass-weighted distance, and give 0.24 eV to phonons, so the emission peaks at 2.40 eV. Of that relaxation, 0.18 eV is the correction for the cell's size, mostly for the ions' polarisation beyond it. The motion and its forces are only those within the cell. They relax too little within the cell for the phonons' energy to be told from noise, but by a classical estimate the band is 0.26 eV wide at half its height at 300 K. As it came, that energy is 22 meV, for a Huang–Rhys factor of 10.8, which is only for information. The two states' parabolas cross 6.0 eV up, which is the classical barrier to capture without light. Any error in HSE06's gap passes into these energies.", "Where La has a partly filled d or f shell, its levels are less sure, since r²SCAN misplaces such a shell. At a charge of −1 the extra electrons spread widely from each of the search's usual starting structures that settled in PBEsol, whose conduction band lies too low. So four distorted starting structures were relaxed again at a k-point where that band lies 0.38 eV higher. None gave a settled structure with those electrons localised in the gap. A DX centre isn't ruled out.", "At a charge of 0 the electron settles on La, whose empty 4f levels r²SCAN puts too low, so that charge's energy and levels aren't settled.", "These numbers aren't settled, and are only for information. With the Fermi level at the valence-band top, the formation energy came out at 0.34 eV at a charge of 0. A localised carrier's energy is from an orbital of the distorted cell without it, and moves with its band edge from r²SCAN to HSE06. Counted from the valence-band top, the runs put the level (+1/0) at 2.65 eV.", "With the Fermi level less than 2.31 eV above the valence-band top its energy is below zero, so it would form until it had pushed the Fermi level back.", "Only the nearest neighbours are listed, so longer bonds may be left out. HSE06 often makes so wide a gap too narrow, by a few tenths of an eV or, in the widest, by over 2 eV, so levels may lie further from one edge or both than is given, and one just inside the true gap may be missed. The edges' error also passes into the formation energies of charged states, and of those with a shallow or localised carrier.", "The remaining notes are on the crystal's structure and ground state.", "Another structure of this formula, one from Alexandria in space group R-3m, lies 10 meV per atom below the crystal."], "on_the_method": {"known_error": "Twenty donors' levels were 0.15 eV from measured ones on average, but the seven deeper than 0.1 eV were 0.4 off and the worst 1.4; formation energies were 0.5 eV off for Schottky and Frenkel pairs, nearly all in halides, and a like calculation of neutral oxygen vacancies was 0.8 eV off."}}, "run_times": {"this_property": ["Our DFT code, r²SCAN single point, 2 runs (8 atoms): 6 s (50 k-points) and 8 s (243 k-points) on 4 vCPUs (AMD EPYC).", "Our DFT code, r²SCAN single point with band energies, 4 runs (8 atoms): from 6 s (50 k-points, bands at 5 k-points) to 13 s (50 k-points, bands at 40 k-points) on 4 vCPUs (AMD EPYC), summing to 35 s.", "Our DFT code, HSE06 single point with band energies (8 atoms, 50 k-points, bands at 2 k-points): 43 s on 16 vCPUs (AMD EPYC).", "Our DFT code, r²SCAN DFPT Γ-point phonons, permittivity and Born charges with their ground state (8 atoms, 100 k-points, further k-points of its own for the field's response): 31 s on 16 vCPUs (AMD EPYC).", "pydefect, finite-size charge corrections, 24 runs: 2 to 3 s each on 4 vCPUs (AMD EPYC), summing to 57 s.", "Its runs, timed or not, include those on the perfect crystal, and any on an element, but not those behind its hull of competing phases."]}}